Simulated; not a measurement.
{"material": "amorphous Ti₅₉Ta₄₁ oxide", "family": "optical oxide films and glasses", "design": {"base": "Ti", "second": "Ta", "second_percent": 41, "third": null, "third_percent": 0, "fourth": null, "fourth_percent": 0}, "nominal_atomic_percent": {"O": 68.8, "Ta": 12.79, "Ti": 18.41}, "method": "One cell of this glass, which learned potentials quenched from the melt and DFT then relaxed. One cell's values scatter about the glass's. Springs kept the hot anions from pairing. So fast a quench leaves more disorder than a real glass has, and the composition may really crystallise or unmix. VASP then calculated the cells in r²SCAN+rVV10 at one k-point, without spin. A cell counts as relaxed if no force is over 0.15 eV/Å. A learned potential proposes how the ions follow a strain or a field, and directions in which it slides are pinned. That can leave one cell's modulus a fifth too high. The moduli are Voigt's averages, an upper bound. Neighbours are counted within 1.32 times the cation's usual distance to its three nearest anions, and their means are over the cations. The mean bond length averages each kind of bond's median. The formation energy is from the elements' crystals and molecules, whose runs had their own cutoff and k-meshes, with no correction. The electrons' responses are plain r²SCAN's. The spectrum is of independent electrons on a finer mesh, with the empty bands raised by HSE06's shift. Tauc's line is fitted where α is 30,000 to 200,000 per cm, and no gap is given where it ends well below the cells' lowest transitions. The index is at 633 nm, from ε∞ in a finite field, with that spectrum's dispersion.", "check_against_measurements": {"summary": "Against measurements on dense films and bulk glasses of oxides and oxynitrides, this method's mean error, and its root-mean-square error in a change, were: density 1% low and 5% (45 cases); Young's modulus 18% low and 21% (29 cases); index 1% high and 3% (34 cases); dielectric constant κ 3% low and 37% (76 cases); Tauc gap 13% low and 23% (31 cases, and 1 with no value). Over amorphous materials of all sorts, they were 1% high and 2% for 50 bond lengths, and 1% high and 13% for 53 coordination numbers. No formation energy or thermal conductivity was compared.", "properties": {"density": {"bar": "met", "least_change_taken_as_resolved": "12%"}, "Young's modulus": {"bar": "missed, with an error in a change of 21% (23% among films), against a bar of 11% and 64% for predicting no change", "least_change_taken_as_resolved": "26%"}, "refractive index": {"bar": "missed, with an error in a change of 4.1% among films, against a bar of 3.5% and 19% for predicting no change", "least_change_taken_as_resolved": "7%"}, "dielectric constant κ": {"bar": "missed, with an error in a change of 37% (45% among films), against a bar of 15% and 90% for predicting no change", "least_change_taken_as_resolved": "57%"}, "Tauc gap": {"bar": "missed, with an error in a change of 23%, against a bar of 9% and 39% for predicting no change", "least_change_taken_as_resolved": "26%"}, "mean bond length": {"bar": "missed, with an error in a change of 2.7% among films, against a bar of 2% and 22% for predicting no change", "least_change_taken_as_resolved": "4%"}, "mean coordination number": {"bar": "missed, with an error in a change of 13% (15% among films), against a bar of 10% and 69% for predicting no change", "least_change_taken_as_resolved": "17%"}}}, "atoms_in_the_cell": {"O": 66, "Ta": 12, "Ti": 18}, "density_g_per_cm3": 5.518, "youngs_modulus_gpa": 95.564, "mean_coordination": 5.5, "mean_bond_length_angstrom": 1.945, "formation_energy_ev_per_atom": -3.169, "static_dielectric_constant": 24.519, "refractive_index": 2.248, "tauc_gap_ev": 4.07, "bulk_modulus_gpa": 75.493, "shear_modulus_gpa": 37.068, "electronic_dielectric_constant": 4.795, "hse06_gap_between_levels_at_gamma_ev": 4.205, "failures": [], "structure_from_the_learned_potential": {"cubic_cell_side_angstrom": 10.72, "positions_angstrom": {"O": [[4.354, 0.422, 0.133], [8.687, 3.928, 10.197], [1.166, 2.644, 10.2], [4.045, 1.303, 7.249], [4.569, 3.024, 3.375], [0.04, 4.384, 2.701], [10.204, 6.502, 0.937], [3.294, 10.599, 2.767], [0.17, 7.159, 3.885], [8.797, 6.548, 9.399], [4.94, 8.24, 10.192], [0.984, 3.978, 5.565], [7.812, 7.52, 6.638], [3.295, 9.649, 8.245], [1.828, 0.756, 8.802], [0.066, 2.014, 1.521], [3.046, 2.739, 1.235], [6.511, 6.436, 0.024], [7.235, 3.337, 4.262], [5.14, 0.838, 4.99], [8.372, 2.163, 2.155], [2.101, 9.538, 5.978], [5.105, 5.354, 2.952], [5.808, 0.624, 2.628], [6.166, 10.587, 8.661], [7.373, 1.499, 10.503], [2.926, 6.702, 9.478], [10.387, 8.562, 6.426], [1.784, 6.61, 6.339], [8.577, 9.236, 8.825], [0.743, 1.329, 6.749], [1.502, 5.093, 0.764], [10.016, 2.094, 4.094], [2.582, 1.215, 5.285], [5.319, 4.86, 8.667], [2.71, 4.147, 7.696], [4.235, 5.272, 0.388], [8.411, 10.531, 3.355], [10.47, 3.504, 7.794], [9.98, 6.059, 7.068], [4.379, 7.042, 5.092], [5.239, 7.308, 7.84], [2.448, 8.325, 3.714], [1.641, 7.81, 1.227], [0.33, 7.962, 9.158], [0.531, 5.355, 9.058], [7.833, 7.636, 1.724], [3.938, 2.548, 9.463], [9.54, 1.041, 9.049], [7.918, 4.616, 7.373], [1.927, 2.443, 3.383], [6.282, 2.469, 7.631], [4.839, 7.968, 2.175], [9.422, 10.46, 0.737], [5.84, 3.028, 1.018], [6.447, 8.774, 4.42], [5.38, 9.458, 6.616], [4.668, 3.849, 5.951], [0.47, 10.189, 3.023], [8.134, 4.7, 1.891], [1.846, 10.644, 0.668], [6.824, 9.839, 0.506], [2.482, 5.758, 3.042], [6.58, 5.859, 5.269], [9.137, 5.027, 4.616], [7.441, 0.439, 5.854]], "Ta": [[1.18, 4.98, 7.158], [9.83, 0.615, 2.341], [4.558, 3.367, 7.9], [3.661, 1.373, 3.754], [2.69, 1.387, 10.417], [5.917, 0.751, 6.994], [5.688, 4.297, 4.473], [1.12, 8.056, 5.345], [5.907, 7.682, 6.055], [6.752, 10.564, 4.173], [9.255, 4.848, 8.69], [1.293, 6.738, 10.313]], "Ti": [[7.675, 3.12, 0.82], [2.44, 0.254, 7.03], [9.017, 3.694, 3.442], [8.349, 5.797, 6.06], [0.92, 2.271, 4.991], [1.239, 3.373, 1.51], [4.844, 6.32, 9.701], [6.164, 8.083, 0.97], [4.448, 4.055, 1.62], [0.285, 1.883, 8.581], [8.371, 10.636, 9.972], [1.915, 9.515, 2.103], [3.774, 7.045, 3.374], [0.75, 6.131, 2.48], [8.399, 6.273, 0.769], [9.59, 7.971, 8.052], [5.941, 0.714, 0.798], [4.897, 9.122, 8.542]]}}, "structure_relaxed_by_dft": {"cubic_cell_side_angstrom": 10.716, "positions_angstrom": {"O": [[4.346, 0.405, 0.115], [8.656, 3.916, 10.184], [1.159, 2.646, 10.163], [4.067, 1.301, 7.274], [4.539, 3.062, 3.4], [0.041, 4.383, 2.668], [10.21, 6.481, 0.932], [3.263, 10.581, 2.798], [0.167, 7.129, 3.882], [8.789, 6.54, 9.385], [4.928, 8.235, 10.217], [0.979, 3.968, 5.557], [7.813, 7.51, 6.66], [3.314, 9.657, 8.252], [1.821, 0.751, 8.797], [0.085, 2.0, 1.505], [3.033, 2.709, 1.234], [6.523, 6.449, 0.019], [7.233, 3.32, 4.233], [5.155, 0.847, 5.022], [8.383, 2.183, 2.124], [2.105, 9.525, 5.976], [5.136, 5.379, 2.948], [5.736, 0.659, 2.661], [6.214, 10.573, 8.689], [7.324, 1.515, 10.529], [2.926, 6.693, 9.442], [10.373, 8.546, 6.417], [1.781, 6.603, 6.335], [8.575, 9.224, 8.846], [0.749, 1.312, 6.737], [1.52, 5.077, 0.723], [10.018, 2.089, 4.072], [2.604, 1.221, 5.294], [5.322, 4.866, 8.682], [2.723, 4.12, 7.682], [4.24, 5.309, 0.408], [8.377, 10.56, 3.322], [10.468, 3.5, 7.782], [9.981, 6.051, 7.067], [4.387, 7.018, 5.096], [5.249, 7.318, 7.857], [2.446, 8.279, 3.704], [1.652, 7.781, 1.214], [0.323, 7.955, 9.139], [0.522, 5.339, 9.051], [7.838, 7.638, 1.733], [3.943, 2.552, 9.483], [9.491, 1.061, 9.012], [7.913, 4.616, 7.348], [1.931, 2.432, 3.391], [6.311, 2.462, 7.669], [4.83, 7.984, 2.196], [9.38, 10.479, 0.71], [5.796, 3.068, 1.058], [6.445, 8.771, 4.438], [5.395, 9.463, 6.644], [4.709, 3.847, 5.972], [0.458, 10.168, 3.007], [8.125, 4.713, 1.885], [1.848, 10.612, 0.661], [6.788, 9.843, 0.543], [2.514, 5.697, 2.99], [6.603, 5.876, 5.248], [9.142, 5.003, 4.606], [7.463, 0.429, 5.861]], "Ta": [[1.188, 4.961, 7.157], [9.822, 0.618, 2.325], [4.58, 3.364, 7.91], [3.68, 1.377, 3.754], [2.697, 1.386, 10.409], [5.946, 0.751, 7.009], [5.706, 4.305, 4.475], [1.117, 8.046, 5.338], [5.916, 7.681, 6.058], [6.74, 10.572, 4.186], [9.244, 4.832, 8.678], [1.285, 6.732, 10.287]], "Ti": [[7.626, 3.158, 0.824], [2.459, 0.257, 7.023], [9.032, 3.685, 3.413], [8.366, 5.793, 6.043], [0.929, 2.258, 4.983], [1.234, 3.378, 1.469], [4.829, 6.333, 9.697], [6.157, 8.088, 0.99], [4.397, 4.102, 1.656], [0.271, 1.87, 8.553], [8.323, 10.658, 9.942], [1.914, 9.502, 2.089], [3.782, 7.017, 3.376], [0.761, 6.138, 2.47], [8.385, 6.283, 0.755], [9.567, 7.963, 8.042], [5.916, 0.727, 0.825], [4.913, 9.126, 8.564]]}}, "run_times": ["melt and quench on the learned potential PET-MAD-S 1.6 (with VASP's single points, to correct its pressure), 2 runs (96 to 103 atoms): 7,412 to 14,691 s each on 4 vCPUs (AMD EPYC).", "r²SCAN+rVV10 relaxation in VASP, 6 runs (96 to 103 atoms): 533 to 8,308 s each on 16 vCPUs (AMD EPYC, Intel Xeon).", "r²SCAN response to a field in VASP, 4 runs (96 to 103 atoms): 867 to 3,500 s each on 16 vCPUs (AMD EPYC, Intel Xeon).", "r²SCAN+rVV10 force constants in VASP, 4 runs (96 to 103 atoms): 612 to 958 s each on 16 vCPUs (AMD EPYC).", "r²SCAN+rVV10 elastic constants in VASP, 6 runs (96 to 103 atoms): 899 to 1,619 s each on 16 vCPUs (AMD EPYC, Intel Xeon).", "HSE06 levels in VASP, 4 runs (96 to 103 atoms): 180 to 322 s each on 16 vCPUs (AMD EPYC, Intel Xeon).", "r²SCAN optical spectrum in VASP, 4 runs (96 to 103 atoms): 924 to 1,248 s each on 16 vCPUs (AMD EPYC).", "melt and quench on the learned potential PET-MAD-S 1.6, 4 runs (96 atoms): 8,002 to 9,063 s each on 4 vCPUs (AMD EPYC)."]}